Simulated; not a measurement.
{"formula": "Cd3TeS2", "space_group": "Fdd2", "property": "point defect", "of": {"defect": "F on Te's site"}, "method": {"name": "r²SCAN+rVV10 supercell at one k-point, searched from several starting structures in PBEsol, corrected for its size, and set against HSE06's band edges", "program": "VASP 6.6.1, with our DFT code for the band edges and the permittivity, and pydefect 0.10.1 for the correction"}, "notes": ["Charges from +1 to −1 were calculated, in a supercell of 72 atoms whose images lie 12.1 Å apart. There, at one mean-value k-point, away from Γ, VASP relaxed 13 defect structures with PBEsol, and then, with r²SCAN+rVV10, the best at each charge that the defect held. A relaxation stops, often at its first step in the second functional, once it is predicted to gain under 4 meV more in the first or 8 meV in the second, and that gain is counted. One that runs out of steps may have up to 50 meV left. The size correction (after Kumagai and Oba) uses a static permittivity of 9.8 to 9.9 by axis.", "Only the nearest neighbours are listed, so longer bonds may be left out.", "The remaining notes are on the crystal's structure and ground state.", "Without spin–orbit coupling, a narrow gap in r²SCAN+rVV10 of a compound of Sb, Te, Hg or Tl can be too wide as well as too narrow."], "values": {"host_band_gap_eV": 1.67, "stable_charges": [1, -1], "transition_levels": [{"charges": "+1/-1", "above_valence_band_eV": 1.51, "below_conduction_band_eV": 0.16}], "formation_energy_with_fermi_level_at_valence_band_top_eV": {"+1": -0.1, "-1": 2.92}, "formation_energy_with_fermi_level_in_mid_gap_eV": 0.73, "growth_for_these_energies": {"favours_the_defect": "most", "chemical_potentials_from_elements_at_0_K_eV": {"F": -3.79, "Te": -1.03}, "in_equilibrium_with": ["the phases into which the crystal would decompose, in its place", "elemental Cd", "solid CdTe from the Materials Project", "solid CdF₂ from the Materials Project"]}}, "structure": {"cell": {"a": 8.579, "b": 25.74, "c": 12.114}, "sites": [["Cd", "16b", 0.0005, 0.2406, 0], ["Cd", "16b", 0.0184, 0.4186, 0.5164], ["Cd", "16b", 0.0182, 0.0783, 0.511], ["Te", "16b", 0.0017, 0.3295, 0.1331], ["S", "8a", 0, 0, 0.1355], ["S", "8a", 0, 0, 0.6361], ["S", "16b", 0.0006, 0.164, 0.1334]], "relaxed_in": "r²SCAN+rVV10", "starting_structure": "a calculated one from the Alexandria database"}, "ground_state": {"method": "r²SCAN+rVV10", "program": "our DFT code", "energy_above_hull_meV_per_atom": 23, "magnetic_order": "none"}, "notes_on_the_results": {"notes": ["Aligned by the mean electrostatic potential, HSE06's valence-band top lies 0.28 eV below r²SCAN+rVV10's, and its conduction-band bottom 0.22 eV above r²SCAN+rVV10's, whose gap is 1.17 eV with the supercell's settings. These values leave out spin–orbit coupling, which narrows the ground state's gap by 0.10 eV. Unless it is said below, a deep level stays put while those edges move, so its depth changes by that edge's shift.", "The level (+1/−1) takes more than one electron at once (negative U), and there the charge 0 lies 0.14 eV higher by a hydrogen-like estimate.", "At a charge of +1, it has 3 Cd at 2.34 to 2.40 Å, where Te had 4 Cd at 2.80 Å (of which 1 Cd is now 3.77 Å away), and lies 0.6 Å off the site. At a charge of −1, it has 3 Cd at 2.20 to 2.95 Å, where Te had 4 Cd at 2.80 Å (of which 1 Cd is now 3.08 Å away), and lies 1.2 Å off the site, and 2 Cd atoms have moved 0.8 to 0.9 Å towards the defect's site.", "These energies put the crystal 23 meV per atom above its competing phases of other formulas, which is within the functional's error, so it is taken as level with them, which narrows the chemical potentials' range or fixes them.", "F₂ is taken as no richer than at 1000 K and 1 bar, and all else is at 0 K. With the Fermi level less than 0.10 eV above the valence-band top its energy is below zero, so it would form until it had pushed the Fermi level back."], "on_the_method": {"known_error": "Twenty donors' levels were 0.15 eV from measured ones on average, but the seven deeper than 0.1 eV were 0.4 off and the worst 1.4; formation energies were 0.5 eV off for Schottky and Frenkel pairs, nearly all in halides, and a like calculation of neutral oxygen vacancies was 0.8 eV off."}}, "run_times": {"this_property": ["Our DFT code, r²SCAN single point (24 atoms, 15 k-points): 34 s on 4 vCPUs (AMD EPYC).", "Our DFT code, r²SCAN single point (24 atoms, 75 k-points): 25 s on 16 vCPUs (AMD EPYC).", "Our DFT code, r²SCAN single point with band energies (24 atoms, 15 k-points, bands at 33 k-points): 31 s on 16 vCPUs (AMD EPYC).", "Our DFT code, r²SCAN single point with band energies (24 atoms, 15 k-points, bands at 4 k-points): 37 s on 4 vCPUs (AMD EPYC).", "Our DFT code, HSE06 single point (24 atoms, 32 k-points): 5.4 min on 32 vCPUs (AMD EPYC).", "Our DFT code, r²SCAN single point with band energies (24 atoms, 32 k-points, bands at 4 k-points): 42 s on 4 vCPUs (AMD EPYC).", "Our DFT code, r²SCAN DFPT Γ-point phonons, permittivity and Born charges with their ground state (24 atoms, 48 k-points, further k-points of its own for the field's response): 7.0 min on 16 vCPUs (AMD EPYC).", "pydefect, finite-size charge corrections, 14 runs: 2 s each on 4 vCPUs (Intel Xeon), summing to 28 s.", "Its runs, timed or not, include those on the perfect crystal, and any on an element, but not those behind its hull of competing phases."]}}